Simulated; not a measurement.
{"formula": "VNi3Ga2", "space_group": "P4/mmm", "property": "relaxed structure and formation energy", "method": {"name": "r²SCAN", "program": "dft", "known_error": "On magnetic metals in our tests, it missed measured formation enthalpies by 0.08 eV per atom and volumes by 2% on average. Its competing phases and elements may have used any of our builds. Put on one zero, their energies agreed within 0.13 meV per atom in nine of ten, but about one magnetic run in fifty ended in another state."}, "notes": ["A learned potential took the relaxation's first steps, and DFT finished it. No distortion of lower symmetry was looked for, except any that an order of spins or orbitals brings, so the crystal may be unstable against one.", "The hull is built from a list of measured and predicted phases of these elements, in the same method. Most of those were relaxed by a learned potential and then loosely by DFT, which in a few left the potential's cell as it was.", "In our tests the cohesive energies of 22 transition metals missed by 0.4 eV per atom on average, and a compound carries its elements' errors in proportion.", "The states at the Fermi level are averaged over about 0.1 eV.", "A label such as Ni1 counts that element's sites, in the structure's order.", "The formation energy is relative to bcc V, ferromagnetic fcc Ni and α-Ga.", "Our list of phases has no other structure of this formula, so none was compared.", "r²SCAN can give a metal moments that are too large, or that the real one lacks, and can choose the wrong order."], "structure": {"cell": {"a": 2.786, "c": 9.275}, "sites": [["V", "1a", 0, 0, 0], ["Ni", "1d", 0.5, 0.5, 0.5], ["Ni", "2h", 0.5, 0.5, 0.1748], ["Ga", "2g", 0, 0, 0.335]], "relaxed_in": "r²SCAN", "before_relaxation": {"source": "a calculated one from the Alexandria database", "space_group": "P4/mmm", "cell": {"a": 2.707, "c": 10.045}, "sites": [["V", "1a", 0, 0, 0], ["Ni", "1d", 0.5, 0.5, 0.5], ["Ni", "2h", 0.5, 0.5, 0.1702], ["Ga", "2g", 0, 0, 0.3346]]}}, "values": {"formation_energy_eV_per_atom": -0.292, "energy_above_hull_meV_per_atom": 56, "cohesive_energy_eV_per_atom": 4.34, "band_gap_eV": 0.0, "states_at_fermi_level_per_eV_per_atom": 0.58, "unenhanced_sommerfeld_coefficient_mJ_per_K2_per_mol_of_atoms": 1.37, "density_g_per_cm3": 8.45, "volume_Å3_per_atom": 12.0, "magnetic_order": "antiferromagnetic", "kind_of_order_is_decided_in_this_method": true, "net_moment_μB_per_formula_unit": 0.0, "dimensions_of_bonding": 3, "is_polar": false, "nearest_neighbours_Å": {"Ni–Ga": 2.47, "V–Ni": 2.55}, "neighbours": {"V": "8 Ni at 2.55 Å and 4 V at 2.79 Å", "Ni1": "8 Ga at 2.49 Å and 4 Ni at 2.79 Å", "Ni2": "4 Ga at 2.47 Å, 4 V at 2.55 Å and 4 Ni at 2.79 Å", "Ga": "8 Ni (4 at 2.47 and 4 at 2.49 Å) and 4 Ga at 2.79 Å"}, "shortest_distances_of_other_pairs_Å": {"V–Ga": 3.11}, "lowest_mixture_of_other_formulas": [{"formula": "VNiGa", "space_group": "P6_3/mmc", "share_of_atoms": 0.444, "formation_energy_eV_per_atom": -0.346, "structure_is_from": "Alexandria"}, {"formula": "Ni13Ga9", "space_group": "C2/m", "share_of_atoms": 0.407, "formation_energy_eV_per_atom": -0.376, "structure_is_from": "the Materials Project"}, {"formula": "VNi6Ga", "space_group": "P4/mmm", "share_of_atoms": 0.148, "formation_energy_eV_per_atom": -0.279, "structure_is_from": "the Materials Project"}], "energy_above_that_mixture_meV_per_atom": 56}, "run_times": {"relaxation_and_ground_state": ["The learned potential PET-OMat, first guess at the structure, which DFT may not use (6 atoms): 10 s on 4 vCPUs (AMD EPYC).", "r²SCAN single point, 20 runs: from 8 s (6 atoms, 144 k-points, spin-polarised) to 29 s (12 atoms, 392 k-points, spin-polarised, light settings) on 4 vCPUs (AMD EPYC), summing to 5.2 min.", "r²SCAN single point, 6 runs (spin-polarised): from 10 s (12 atoms, 400 k-points, light settings) to 36 s (24 atoms, 256 k-points, light settings) on 16 vCPUs (AMD EPYC), summing to 2.3 min.", "r²SCAN relaxation, 6 runs (spin-polarised): from 8 s (6 atoms, 512 k-points, 2 steps) to 25 s (12 atoms, 270 k-points, 7 steps) on 16 vCPUs (AMD EPYC), summing to 91 s.", "r²SCAN single point with band energies (12 atoms, 648 k-points, bands at 181 k-points, spin-polarised): 28 s on 16 vCPUs (AMD EPYC).", "Together these used 90 vCPU-minutes."]}}